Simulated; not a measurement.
{"formula": "Yb2MgSi2", "space_group": "P4/mbm", "property": "plasma frequency and Fermi velocity", "method": {"name": "r²SCAN", "program": "The DFT code and BoltzTraP2 26.3.1", "known_error": "In our tests on 28 metals, its plasma frequencies missed the measured ones by 13% in the median and were mostly too high, most of all in the magnets Fe and FeSn, at 1.7 and 2.6 times the measured."}, "notes": ["BoltzTraP2 interpolated the bands from 176 irreducible k-points. The sums over the Fermi surface are at 300 K, without spin–orbit coupling, averaged over magnetic domains. The plasma frequency is Drude's, unscreened. All electrons are taken to have one mean free path λ, which isn't calculated. Correlations that make electrons heavier are left out.", "These are the figures of the magnetic order that is given, and can change much with that order.", "The remaining notes are on the crystal's structure and ground state.", "r²SCAN binds trivalent Yb too weakly, by about 0.6 eV for each Yb atom beyond its usual error, and divalent YbCl₂ by 0.4, in our tests against measurement. It also puts Yb's filled 4f levels too high, which narrows the gap of a compound of divalent Yb or closes it."], "caution": "The crystal's structure or ground state is in some doubt; see the notes after the results.", "values": {"plasma_frequency_eV": 2.09, "rms_fermi_velocity_1e5_m_per_s": 1.52, "resistivity_times_mean_free_path_1e-16_ohm_m2": 21.5, "lowest_plasma_frequency_eV": 1.82, "highest_plasma_frequency_eV": 2.54, "resistivity_times_mean_free_path_along_best_axis_1e-16_ohm_m2": 14.0, "resistivity_times_mean_free_path_along_worst_axis_1e-16_ohm_m2": 29.4}, "structure": {"cell": {"a": 7.148, "c": 4.251}, "sites": [["Yb", "4g", 0.1761, 0.6761, 0], ["Mg", "2b", 0, 0, 0.5], ["Si", "4h", 0.383, 0.883, 0.5]], "relaxed_in": "r²SCAN", "starting_structure": "a calculated one from the Materials Project"}, "ground_state": {"method": "r²SCAN", "program": "dft", "energy_above_hull_meV_per_atom": 17, "magnetic_order": "antiferromagnetic"}, "notes_on_the_results": {"notes": ["The plasma frequency is 1.82 eV in the ab plane and 2.54 along c, with a root mean square of 2.09. On their own k-mesh, these sums have 1.58 states per eV and atom at the Fermi level.", "The resistivity times λ is 29.4 × 10⁻¹⁶ Ω m² in the ab plane and 14.0 along c, with a harmonic mean of 21.5.", "The remaining notes are on the crystal's structure and ground state.", "DFT often gives a metal weak moments that the real one lacks, so this one's may not be real.", "Spin–orbit coupling takes the ground state's density of states at the Fermi level from 1.47 to 2.13 per eV per atom. So large a change may come from a sharp peak, and is then unreliable.", "Spin–orbit coupling takes the ground state's largest spin moment from 0.32 to 0.21 μB."]}, "run_times": {"this_property": ["r²SCAN single point with band energies, 3 runs (10 atoms, 400 k-points, spin-polarised): from 2.2 min (bands at 72 k-points) to 3.1 min (bands at 320 k-points) on 16 vCPUs (AMD EPYC), summing to 8.1 min.", "BoltzTraP2, band interpolation and Boltzmann transport, 2 runs (10 atoms): 6 s (26 bands, 72 irreducible k-points) and 8 s (28 bands, 176 irreducible k-points) on 4 vCPUs (AMD EPYC).", "Together these used 2.2 vCPU-hours."]}}